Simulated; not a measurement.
{"formula": "LaZrIn2", "space_group": "P4/mmm", "property": "relaxed structure and formation energy", "method": {"name": "r²SCAN", "program": "dft", "known_error": "On alloys and other crystals with few anions or none in our tests, it missed measured formation enthalpies by 0.05 eV per atom and volumes by 1.5% on average. Its competing phases and elements may have used any of our builds. Put on one zero, their energies agreed within 0.13 meV per atom in nine of ten, but about one magnetic run in fifty ended in another state."}, "notes": ["A learned potential took the relaxation's first steps, and DFT finished it. No distortion of lower symmetry was looked for, except any that an order of spins or orbitals brings, so the crystal may be unstable against one.", "The hull is built from a list of measured and predicted phases of these elements, in the same method. Most of those were relaxed by a learned potential and then loosely by DFT, which in a few left the potential's cell as it was.", "In our tests the cohesive energies of 22 transition metals missed by 0.4 eV per atom on average, and a compound carries its elements' errors in proportion.", "The states at the Fermi level are averaged over about 0.1 eV.", "Our list of phases has no other structure of this formula, so none was compared."], "caution": "Some of these results are doubtful; see the notes after them.", "structure": {"cell": {"a": 3.34, "c": 9.107}, "sites": [["La", "1a", 0, 0, 0], ["Zr", "1b", 0, 0, 0.5], ["In", "2h", 0.5, 0.5, 0.2732]], "relaxed_in": "r²SCAN", "before_relaxation": {"source": "a calculated one from the Alexandria database", "space_group": "P4/mmm", "cell": {"a": 3.351, "c": 9.104}, "sites": [["La", "1a", 0, 0, 0], ["Zr", "1b", 0, 0, 0.5], ["In", "2h", 0.5, 0.5, 0.2724]]}}, "values": {"formation_energy_eV_per_atom": -0.48, "energy_above_hull_meV_per_atom": 77, "cohesive_energy_eV_per_atom": 4.08, "band_gap_eV": 0.0, "states_at_fermi_level_per_eV_per_atom": 0.77, "unenhanced_sommerfeld_coefficient_mJ_per_K2_per_mol_of_atoms": 1.82, "density_g_per_cm3": 7.51, "volume_Å3_per_atom": 25.41, "magnetic_order": "none", "list_of_orders": [{"order": "parallel spins (0.2 μB on Zr)", "energy_meV_per_magnetic_atom": -2.5}, {"order": "no moments", "energy_meV_per_magnetic_atom": 0}], "dimensions_of_bonding": 3, "is_polar": false, "nearest_neighbours_Å": {"Zr–In": 3.14, "La–La": 3.34}, "neighbours": {"La": "4 La at 3.34 Å and 8 In at 3.43 Å [cuboctahedron]", "Zr": "8 In at 3.14 Å and 4 Zr at 3.34 Å [cuboctahedron]", "In": "4 Zr at 3.14 Å, 4 In at 3.34 Å and 4 La at 3.43 Å [cuboctahedron]"}, "lowest_mixture_of_other_formulas": [{"formula": "La3In5", "space_group": "Cmcm", "share_of_atoms": 0.667, "formation_energy_eV_per_atom": -0.686, "structure_is_by_analogy": true}, {"formula": "Zr3In", "space_group": "Pm-3m", "share_of_atoms": 0.333, "formation_energy_eV_per_atom": -0.298, "structure_is_from": "the Materials Project"}], "energy_above_that_mixture_meV_per_atom": 77}, "notes_on_the_results": {"notes": ["The formation energy is relative to double hcp La, ω-Zr (lower in r²SCAN than its usual form) and tetragonal In.", "This is the lowest state found from eight collinear starts. The list's distances and energies, per Zr, are from rougher runs with fewer k-points, on the structure relaxed from parallel spins. With the two compared states relaxed and with the full k-points, the lowest of them loses its moments."]}, "run_times": {"relaxation_and_ground_state": ["The learned potential PET-MAD, first guess at the structure, which DFT may not use (4 atoms): 16 s on 4 vCPUs (AMD EPYC).", "r²SCAN single point, 12 runs: from 4 s (4 atoms, 324 k-points, light settings) to 26 s (8 atoms, 200 k-points, spin-polarised, light settings) on 4 vCPUs (Intel Xeon), summing to 2.7 min.", "r²SCAN single point, 2 runs (8 atoms, 1,156 k-points, spin-polarised): 32 to 41 s each on 16 vCPUs (Intel Xeon).", "r²SCAN relaxation (4 atoms, 384 k-points, 4 steps): 13 s on 4 vCPUs (Intel Xeon).", "r²SCAN relaxation, 6 runs (4 atoms): from 9 s (2,312 k-points, 4 steps) to 38 s (2,312 k-points, spin-polarised, 4 steps) on 16 vCPUs (Intel Xeon), summing to 2.6 min.", "r²SCAN single point with band energies (4 atoms, 432 k-points, bands at 205 k-points): 18 s on 4 vCPUs (Intel Xeon).", "Together these used 74 vCPU-minutes."]}}